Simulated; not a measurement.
{"formula": "Cs2Al2O(AsO4)2", "space_group": "P-1", "property": "refractive index and optical absorption", "method": {"name": "r²SCAN by independent particles, moved to HSE06's gap, without excitons, local fields, phonons or spin–orbit coupling", "program": "dft", "known_error": "In our tests on 54 crystals with direct gaps over 1.2 eV, it missed the refractive index measured below the gap by 3% on average, while Abbe numbers were about a quarter too high, and absorption near the edge was often only half the measured."}, "notes": ["The remaining notes are on the crystal's structure and ground state.", "The gap in r²SCAN is typically 20 to 30% too narrow, by our tests."], "values": {"refractive_index_at_long_wavelengths": 1.6, "electronic_permittivity": 2.56, "refractive_index_at_589_nm": 1.61, "refractive_index_at_589_nm_by_polarisation": {"at 21° from a": 1.6, "at 42° from b": 1.61, "at 46° from c": 1.63}, "birefringence_at_long_wavelengths": 0.029, "birefringence_at_589_nm": 0.031, "abbe_number": 60, "onset_of_direct_absorption_at_1_per_μm_eV": 6.25, "onset_above_band_gap_eV": 0.32, "onset_of_direct_absorption_at_10_per_μm_eV": 7.3, "direct_absorption_at_589_nm_per_μm": 0, "efficiency_of_an_ideal_solar_cell_0.5_μm_thick_by_direct_absorption_percent": 0.0}, "structure": {"cell": {"a": 5.028, "b": 7.25, "c": 8.212, "alpha": 95.26, "beta": 107.07, "gamma": 108.25}, "sites": [["Cs", "2i", 0.2141, 0.801, 0.6538], ["Al", "2i", 0.1659, 0.2329, 0.9751], ["As", "2i", 0.375, 0.6481, 0.2253], ["O", "1a", 0, 0, 0], ["O", "2i", 0.0431, 0.6805, 0.1926], ["O", "2i", 0.2887, 0.3984, 0.1777], ["O", "2i", 0.4017, 0.2492, 0.5745], ["O", "2i", 0.5075, 0.7516, 0.0736]], "relaxed_in": "r²SCAN", "starting_structure": "a calculated one from the Materials Cloud three-dimensional crystals database, as copied in the data set Massive Atomic Diversity"}, "ground_state": {"method": "r²SCAN", "program": "dft", "energy_above_hull_meV_per_atom": 0, "magnetic_order": "none"}, "notes_on_the_results": {"notes": ["Every transition is moved up by 1.13 eV, which makes the least direct gap 5.97 eV, as in HSE06. The band gap in HSE06 is 5.93 eV, and without phonons nothing is absorbed between the two.", "The transition across r²SCAN's least direct gap, at Γ, is weak: its Kane energy 2|p|²/m is 0.28 eV, as a mean over polarisations. The first transition at that point whose mean Kane energy is 1 eV or more lies 1.08 eV higher.", "Some polarisation reaches 1 per μm at 6.17 eV, and at 6.59 eV all of them do, a spread of 0.43 eV. The first polarisation lies at 6° from b and the last at 57° from b, 62° apart.", "Up to 13 eV, the mean ε₂, smoothed, has peaks of 1.6 at 7.9 eV, 1.9 at 9.0 eV and 2.5 at 12.5 eV.", "The onsets share the error of HSE06's gap. In our tests on crystals other than halides to which it gave 4 to 6 eV, HSE06 missed 14 measured band gaps by 0.4 eV on average, nearly always too narrow, and 28 edges of absorption by as much, either way."]}, "run_times": {"this_property": ["HSE06 single point with band energies (15 atoms, 24 k-points, bands at 6 k-points): 17 s on 16 vCPUs (AMD EPYC).", "r²SCAN single point with independent-particle optics, 2 runs (15 atoms, 72 k-points): 26 s (1 k-point for the optics, 33 empty bands) and 6.9 min (54 empty bands) on 4 vCPUs (AMD EPYC).", "Together these used 34 vCPU-minutes."]}}